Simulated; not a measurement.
{"formula": "InHfTe2", "space_group": "P-3m1", "property": "plasma frequency and Fermi velocity", "method": {"name": "r²SCAN+rVV10", "program": "The DFT code and BoltzTraP2 26.3.1", "known_error": "In our tests on 28 metals, its plasma frequencies missed the measured ones by 13% in the median and were mostly too high, most of all in the magnets Fe and FeSn, at 1.7 and 2.6 times the measured."}, "notes": ["BoltzTraP2 interpolated the bands from 202 irreducible k-points. The sums over the Fermi surface are at 300 K, without spin–orbit coupling. The plasma frequency is Drude's, unscreened. All electrons are taken to have one mean free path λ, which isn't calculated. Correlations that make electrons heavier are left out."], "structure": {"cell": {"a": 3.935, "c": 8.766}, "sites": [["In", "1a", 0, 0, 0], ["Hf", "1b", 0, 0, 0.5], ["Te", "2d", "1/3", "2/3", 0.2972]], "relaxed_in": "r²SCAN+rVV10", "starting_structure": "a calculated one from the Alexandria database"}, "values": {"plasma_frequency_eV": 3.84, "rms_fermi_velocity_1e5_m_per_s": 6.76, "resistivity_times_mean_free_path_1e-16_ohm_m2": 23.3, "lowest_plasma_frequency_eV": 3.25, "highest_plasma_frequency_eV": 4.1, "resistivity_times_mean_free_path_along_best_axis_1e-16_ohm_m2": 20.3, "resistivity_times_mean_free_path_along_worst_axis_1e-16_ohm_m2": 32.9}, "ground_state": {"method": "r²SCAN+rVV10", "program": "dft", "energy_above_hull_meV_per_atom": 97, "magnetic_order": "none"}, "notes_on_the_results": {"notes": ["The plasma frequency is 4.10 eV in the ab plane and 3.25 along c, with a root mean square of 3.84. On their own k-mesh, these sums have 0.36 states per eV and atom at the Fermi level.", "The resistivity times λ is 20.3 × 10⁻¹⁶ Ω m² in the ab plane and 32.9 along c, with a harmonic mean of 23.3."]}, "run_times": {"this_property": ["r²SCAN+rVV10 single point with band energies, 2 runs (4 atoms, 450 k-points): 13 s (bands at 100 k-points) and 16 s (bands at 202 k-points) on 4 vCPUs (AMD EPYC).", "r²SCAN+rVV10 single point with band energies (4 atoms, 450 k-points, bands at 320 k-points): 8 s on 16 vCPUs (AMD EPYC).", "BoltzTraP2, band interpolation and Boltzmann transport, 2 runs (4 atoms, 3 bands): 3 s (202 irreducible k-points) and 4 s (100 irreducible k-points) on 4 vCPUs (AMD EPYC).", "Together these used 4.5 vCPU-minutes."]}}